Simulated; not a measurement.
{"formula": "CrRh3", "space_group": "Pm-3m", "property": "altermagnetism and spin splitting", "method": {"name": "r²SCAN", "program": "dft", "known_error": "Its classing of a given order agreed with a second analysis for all 137 antiferromagnets in our tests, so it is as sure as the calculated order and structure."}, "notes": ["In the calculated order, spins are opposed in all of the Cr–Cr pairs at 3.78 Å and in none at 5.35 Å. The real crystal's pattern can be another.", "The remaining notes are on the crystal's structure and ground state.", "r²SCAN can give a metal moments that are too large, or that the real one lacks, and can choose the wrong order."], "values": {"is_altermagnet": false, "largest_spin_moment_within_a_sphere_μB": 2.85}, "structure": {"cell": {"a": 3.784}, "sites": [["Cr", "1a", 0, 0, 0], ["Rh", "3c", 0, 0.5, 0.5]], "relaxed_in": "r²SCAN", "starting_structure": "a calculated one from the Materials Project"}, "ground_state": {"method": "r²SCAN", "program": "dft", "energy_above_hull_meV_per_atom": 0, "magnetic_order": "antiferromagnetic"}, "notes_on_the_results": {"notes": ["It isn't an altermagnet, since a translation takes one spin's atoms to the other's, which makes the two spins' bands the same at every k-point. None of the orders that were searched is one.", "The remaining notes are on the crystal's structure and ground state.", "An estimate puts this formula's other structure higher. It rests on a stored DFT result in the DFT code's r²SCAN."]}}